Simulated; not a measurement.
{"formula": "Cs2LiTiF6", "space_group": "C2/m", "property": "band gap", "method": {"name": "HSE06, without phonons or spin–orbit coupling", "program": "dft", "known_error": "In our tests on 44 magnetic insulators of 3d metals, HSE06 missed the measured gap, mostly an edge of absorption, by 0.7 eV on average, and was usually too wide."}, "notes": ["Excitations within a partly filled d shell can absorb light far below this gap.", "Coordinates of k are in the reciprocal axes of the conventional cell.", "The remaining notes are on the crystal's structure and ground state.", "r²SCAN+U can choose the wrong magnetic order, or give one to a crystal that really has none.", "A U can give moments to a compound with one d electron that really has none, as it does the metal SrVO₃, and VO₂, whose ions really pair.", "With a U, an order of the d orbitals can distort a crystal far more than it really does."], "caution": "The crystal's structure or ground state is in some doubt; see the notes after the results.", "structure": {"cell": {"a": 10.854, "b": 6.277, "c": 5.151, "beta": 91.26}, "sites": [["Cs", "4i", 0.3312, 0, 0.7818], ["Li", "2a", 0, 0, 0], ["Ti", "2c", 0, 0, 0.5], ["F", "4i", 0.1402, 0, 0.2535], ["F", "8j", 0.0694, 0.2162, 0.7364]], "relaxed_in": "r²SCAN+U (U = 1.4 eV on Ti)", "starting_structure": "a calculated one, made by putting other elements into a structure from the Materials Project or the Crystallography Open Database and relaxing it with the learned potential PET-OMat"}, "values": {"band_gap_eV": 3.28, "gap_type": "direct", "valence_top_at": "zone-boundary point k = (1, 0, −0.5)", "conduction_bottom_at": "zone-boundary point k = (1, 0, −0.5)", "least_direct_gap_eV": 3.28, "sizes_of_the_largest_moments_within_atomic_spheres_μB": {"Ti": 0.71}}, "ground_state": {"method": "r²SCAN+U", "program": "dft", "energy_above_hull_meV_per_atom": 20, "band_gap_eV": 2.01, "magnetic_order": "ferromagnetic", "kind_of_order_is_decided_in_this_method": false}, "notes_on_the_results": {"notes": ["Both edges belong to the majority spin.", "The conduction bands are as low at Γ, to within 0.01 eV.", "The remaining notes are on the crystal's structure and ground state.", "The crystal's relaxation began in space group P-3m1 with 10 atoms in the primitive cell, and didn't keep that symmetry.", "The magnetic order is undecided, since the lowest states are too close to rank with confidence."]}, "run_times": {"this_property": ["HSE06 single point with band energies (10 atoms, 50 k-points, bands at 4 k-points, spin-polarised): 57 s on 16 vCPUs (AMD EPYC)."]}}